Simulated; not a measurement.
{"series": "Capture at the (+1/0) level of Ir on a group-IV site, in several hosts", "what_changes": "the host", "about": "These values are gathered from the members' own records, and the series may have further members that aren't given here. A pair of members is compared in the methods that have both. The methods disagree on it if two put it in opposite orders, each by more than any stated margin, and it's otherwise too close to tell if one is within that margin. Signs are counted likewise. A percentage is null where the mean size is within the margin. Agreement between methods doesn't show that they're right.", "quantities": [{"quantity": "the level above the valence band, in eV", "methods_and_checks": ["DFT, in supercells of 120 to 224 sites, with the screened hybrid HSE06, r²SCAN with 1/ε∞ of exact exchange (DD-r²SCAN), the middle-range hybrid HISS and plain r²SCAN. Each has its own band edges and its own curves, along the line between the two charges' minima. A small v is a vacancy. HSE06's levels passed their lab check, missing 55 measured ones, mostly in Si, Ge and GaN, by 0.13 eV on average (10% of the gap), while HISS's and r²SCAN's failed it. HSE06's differences within a host missed by 0.14 eV, nearly their own mean size, its only three in oxides were about 0.4 eV too shallow, and no gate oxide or silicon nitride was checked."], "members": [{"member": "Ir_Ge in germanium", "note": "Its own record has further notes.", "HSE06": 0.31, "HISS": 0.38}, {"member": "Ir_Si in SiGe, ordered as zinc blende (the real alloy is random)", "HSE06": 0.52, "DD-r²SCAN": 0.51, "HISS": 0.62, "r²SCAN": 0.39}, {"member": "Ir_Si in silicon", "HSE06": 0.6, "HISS": 0.71, "r²SCAN": 0.44}, {"member": "Ir_Si in 3C-SiC", "HSE06": 1.85, "DD-r²SCAN": 2.02, "HISS": 2.12, "r²SCAN": 1.52}, {"member": "Ir_Si in 4H-SiC", "note": "It lies on the hexagonal site of Si.", "HSE06": 1.77, "DD-r²SCAN": 1.9, "HISS": 2.01, "r²SCAN": 1.45}, {"member": "Ir_C in diamond", "HSE06": 3.13, "DD-r²SCAN": 3.27, "HISS": 3.46, "r²SCAN": 2.7}]}, {"quantity": "the mean of the two charges' relaxation energies, in eV", "methods_and_checks": ["DFT, in supercells of 120 to 224 sites, with the screened hybrid HSE06, r²SCAN with 1/ε∞ of exact exchange (DD-r²SCAN), the middle-range hybrid HISS and plain r²SCAN. Each has its own band edges and its own curves, along the line between the two charges' minima. A small v is a vacancy. These missed their lab check: 20 in HSE06, mostly in GaN, were too large by 0.17 eV on average (53% of their mean), as an offset and not a factor, though changes within a host were good to 28%."], "members": [{"member": "Ir_Ge in germanium", "note": "Its own record has further notes."}, {"member": "Ir_Si in SiGe, ordered as zinc blende (the real alloy is random)", "DD-r²SCAN": 0.11, "r²SCAN": 0.06}, {"member": "Ir_Si in silicon", "HSE06": 0.15, "HISS": 0.17, "r²SCAN": 0.1}, {"member": "Ir_Si in 3C-SiC", "HSE06": 0.29, "DD-r²SCAN": 0.29, "HISS": 0.33, "r²SCAN": 0.25}, {"member": "Ir_Si in 4H-SiC", "note": "It lies on the hexagonal site of Si.", "DD-r²SCAN": 0.31}, {"member": "Ir_C in diamond", "DD-r²SCAN": 0.31, "HISS": 0.33}]}, {"quantity": "the classical barrier to capturing an electron, in eV, where the level is in the gap and the curves give one under 2.5", "methods_and_checks": ["DFT, in supercells of 120 to 224 sites, with the screened hybrid HSE06, r²SCAN with 1/ε∞ of exact exchange (DD-r²SCAN), the middle-range hybrid HISS and plain r²SCAN. Each has its own band edges and its own curves, along the line between the two charges' minima. A small v is a vacancy. These missed their lab check: half of 16 in HSE06 were 0.12 to 2.3 eV where the measured activation energy is under 0.09, so a high one doesn't show that the real capture is slow."], "members": [{"member": "Ir_Ge in germanium", "note": "Its own record has further notes. HSE06's is not found, as the level stops moving. HISS's and r²SCAN's rest on an extended curve."}, {"member": "Ir_Si in SiGe, ordered as zinc blende (the real alloy is random)", "note": "HSE06's, DD-r²SCAN's and HISS's rest on an extended curve."}, {"member": "Ir_Si in silicon", "note": "HSE06's, DD-r²SCAN's and HISS's rest on an extended curve."}, {"member": "Ir_Si in 3C-SiC", "note": "HSE06's, DD-r²SCAN's and HISS's rest on an extended curve.", "HSE06": 0.01, "HISS": 0.06, "r²SCAN": 0.0}, {"member": "Ir_Si in 4H-SiC", "note": "It lies on the hexagonal site of Si. HSE06's, DD-r²SCAN's, HISS's and r²SCAN's rest on an extended curve."}, {"member": "Ir_C in diamond", "note": "HSE06's is over 2.5."}]}, {"quantity": "the classical barrier to capturing a hole, in eV, where the level is in the gap and the curves give one under 2.5", "methods_and_checks": ["DFT, in supercells of 120 to 224 sites, with the screened hybrid HSE06, r²SCAN with 1/ε∞ of exact exchange (DD-r²SCAN), the middle-range hybrid HISS and plain r²SCAN. Each has its own band edges and its own curves, along the line between the two charges' minima. A small v is a vacancy. These missed their lab check: half of 16 in HSE06 were 0.12 to 2.3 eV where the measured activation energy is under 0.09, so a high one doesn't show that the real capture is slow."], "members": [{"member": "Ir_Ge in germanium", "note": "Its own record has further notes. DD-r²SCAN's rests on an extended curve."}, {"member": "Ir_Si in SiGe, ordered as zinc blende (the real alloy is random)", "note": "HISS's and r²SCAN's rest on an extended curve."}, {"member": "Ir_Si in silicon", "note": "DD-r²SCAN's, HISS's and r²SCAN's rest on an extended curve."}, {"member": "Ir_Si in 3C-SiC"}, {"member": "Ir_Si in 4H-SiC", "note": "It lies on the hexagonal site of Si."}, {"member": "Ir_C in diamond", "note": "HSE06's is over 2.5."}]}]}